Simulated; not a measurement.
{"formula": "CaYInBr6", "space_group": "P-31c", "property": "effective masses", "method": {"name": "r²SCAN+rVV10 without spin–orbit coupling or phonons, as the bare bands' conductivity masses, averaged over each edge's carriers at 300 K", "program": "The DFT code and BoltzTraP2 26.3.1", "known_error": "In our tests against HSE06 with spin–orbit coupling, r²SCAN's mean masses were 8% off for the electrons of 12 semiconductors and 13% off for the holes of nine, which were mostly too light."}, "notes": ["A carrier's mass is the harmonic mean over directions.", "The distance to the next band is the least at one k-point, among the states within 0.1 eV of the edge.", "Spin–orbit coupling on its heavy atoms can change the masses markedly.", "The remaining notes are on the crystal's structure and ground state.", "The gap of a halide in r²SCAN+rVV10 is typically 25 to 35% too narrow, by our tests."], "structure": {"cell": {"a": 7.354, "c": 13.579}, "sites": [["Ca", "2c", "1/3", "2/3", 0.25], ["Y", "2d", "2/3", "1/3", 0.25], ["In", "2b", 0, 0, 0], ["Br", "12i", 0.0087, 0.3742, 0.6304]], "relaxed_in": "r²SCAN+rVV10", "starting_structure": "a calculated one from the Alexandria database"}, "values": {"electron_mass_mₑ": 1.3, "electron_masses_by_direction_mₑ": {"in the ab plane": 1.6, "along c": 1.0}, "electron_density_of_states_mass_mₑ": 2.7, "effective_density_of_conduction_states_at_300_K_per_cm3": 1.1e+20, "conduction_bottom_at": "M", "distance_to_the_next_conduction_band_eV": 0.0, "hole_mass_mₑ": 0.8, "hole_masses_by_direction_mₑ": {"in the ab plane": 0.84, "along c": 0.73}, "hole_density_of_states_mass_mₑ": 0.76, "effective_density_of_valence_states_at_300_K_per_cm3": 1.7e+19, "valence_top_at": "Γ", "distance_to_the_next_valence_band_eV": 0.41}, "ground_state": {"method": "r²SCAN+rVV10", "program": "dft", "energy_above_hull_meV_per_atom": 23, "magnetic_order": "none"}, "run_times": {"this_property": ["r²SCAN+rVV10 single point with band energies, 6 runs (18 atoms, 18 k-points): from 13 s (bands at 17 k-points) to 69 s (bands at 320 k-points) on 16 vCPUs (Intel Xeon), summing to 3.7 min.", "BoltzTraP2, band interpolation and Boltzmann transport (18 atoms, 8 bands, 436 irreducible k-points): 11 s on 4 vCPUs (AMD EPYC).", "Together these used 60 vCPU-minutes."]}}